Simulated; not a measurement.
{"formula": "Co2Ti3V(PO4)6", "space_group": "P1", "property": "effective masses", "method": {"name": "r²SCAN+U without spin–orbit coupling or phonons, as the bare bands' conductivity masses, averaged over each edge's carriers at 300 K", "program": "The DFT code and BoltzTraP2 26.3.1"}, "notes": ["A carrier's mass is the harmonic mean over directions.", "The distance to the next band is the least at one k-point, among the states within 0.1 eV of the edge.", "A density-of-states mass is that of one band with both spins which would hold as many carriers.", "The moments are held in their order, which a real crystal may have lost at 300 K. Another order, even of nearly the same energy, can halve or double a heavy mass.", "Values are capped at 50 mₑ. A heavier mass is only rough, and the interpolation's noise can make it far too light.", "These masses can depend strongly on the U, and with the same U two codes differed by a quarter in one of our tests. Real carriers in such a crystal may hop as small polarons, which are left out.", "Coordinates of k are in the reciprocal axes of the conventional cell.", "The remaining notes are on the crystal's structure and ground state.", "In our tests on oxides, the gap in r²SCAN with a U missed measured ones by 0.5 eV on average, and was about as often too wide as too narrow.", "r²SCAN+U can choose the wrong magnetic order, or give one to a crystal that really has none.", "With a U, an order of the d orbitals can distort a crystal far more than it really does."], "caution": "Some of these results are doubtful; see the notes after them.", "values": {"electron_mass_mₑ": 23, "electron_masses_by_direction_mₑ": {"at 8° from [111]": 11, "at 3° from [01−1]": 47, "at 12° from the normal to the bc plane": "over 50"}, "electron_density_of_states_mass_mₑ": 8.8, "effective_density_of_conduction_states_at_300_K_per_cm3": 6.6e+20, "conduction_bottom_at": "Γ", "distance_to_the_next_conduction_band_of_its_spin_eV": 0.04, "distance_to_the_conduction_bottom_of_the_other_spin_eV": 0.19, "hole_mass_mₑ": "over 50", "hole_masses_by_direction_mₑ": {"at 9° from [011]": "over 50", "at 14° from [01−1]": "over 50", "at 12° from the normal to the bc plane": "over 50"}, "hole_density_of_states_mass_mₑ": 16, "effective_density_of_valence_states_at_300_K_per_cm3": 1.7e+21, "valence_top_at": "zone-boundary point k = (0.5, 0, 0)", "distance_to_the_next_valence_band_of_its_spin_eV": 0.55, "distance_to_the_valence_top_of_the_other_spin_eV": 2.38}, "structure": {"cell": {"a": 8.436, "b": 8.448, "c": 8.477, "alpha": 60.92, "beta": 61.1, "gamma": 61.12}, "sites": [["Co", "1a", 0, 0, 0], ["Co", "1a", 0.4959, 0.4966, 0.4921], ["Ti", "1a", 0.1346, 0.1345, 0.1337], ["Ti", "1a", 0.3496, 0.3505, 0.3478], ["Ti", "1a", 0.8521, 0.853, 0.8514], ["V", "1a", 0.6376, 0.634, 0.6343], ["P", "1a", 0.0391, 0.4568, 0.7364], ["P", "1a", 0.2419, 0.9492, 0.5379], ["P", "1a", 0.4556, 0.7385, 0.0371], ["P", "1a", 0.5393, 0.2421, 0.9489], ["P", "1a", 0.7373, 0.0386, 0.4554], ["P", "1a", 0.9488, 0.5383, 0.2396], ["O", "1a", 0.0552, 0.2617, 0.8965], ["O", "1a", 0.0833, 0.938, 0.7346], ["O", "1a", 0.1126, 0.4906, 0.3064], ["O", "1a", 0.1707, 0.9939, 0.3835], ["O", "1a", 0.236, 0.4447, 0.5761], ["O", "1a", 0.2601, 0.8984, 0.0561], ["O", "1a", 0.3084, 0.1129, 0.4909], ["O", "1a", 0.3847, 0.1716, 0.9913], ["O", "1a", 0.4027, 0.7545, 0.5514], ["O", "1a", 0.4421, 0.5775, 0.2344], ["O", "1a", 0.492, 0.3071, 0.1127], ["O", "1a", 0.4973, 0.6717, 0.883], ["O", "1a", 0.5533, 0.4037, 0.7547], ["O", "1a", 0.5777, 0.2364, 0.4414], ["O", "1a", 0.6172, 0.8048, 0.9958], ["O", "1a", 0.6697, 0.8836, 0.4957], ["O", "1a", 0.7368, 0.0838, 0.9369], ["O", "1a", 0.7545, 0.5505, 0.3996], ["O", "1a", 0.8033, 0.9954, 0.617], ["O", "1a", 0.8854, 0.4982, 0.6661], ["O", "1a", 0.8976, 0.0558, 0.261], ["O", "1a", 0.9384, 0.7362, 0.0815], ["O", "1a", 0.9935, 0.3848, 0.1673], ["O", "1a", 0.995, 0.6185, 0.8026]], "relaxed_in": "r²SCAN+U (U = 2.3 eV on Co, 1.4 eV on Ti and 1 eV on V)", "starting_structure": "a calculated one from the Materials Project"}, "ground_state": {"method": "r²SCAN+U", "program": "dft", "energy_above_hull_meV_per_atom": 16, "magnetic_order": "ferrimagnetic", "kind_of_order_is_decided_in_this_method": false}, "notes_on_the_results": {"notes": ["Electrons, whose edge lies at Γ: 10.8 mₑ at 8° from [111], 46.7 at 3° from [01−1] and 70 at 12° from the normal to the bc plane, with a harmonic mean of 23.4. Their density-of-states mass, that of one band with both spins which would hold as many carriers as all their valleys do, is 8.85 mₑ. At the edge's own wavevector, the next band of its spin lies 0.16 eV higher. Among the states within 0.1 eV of the edge, that vertical distance falls to about 0.04 eV. The other spin's edge lies about 0.19 eV higher.", "The valence band comes within 0.02 eV of its top at Γ too.", "Holes, whose edge lies at the zone-boundary point k = (0.5, 0, 0): 320 mₑ at 9° from [011], 620 at 14° from [01−1] and 1300 at 12° from the normal to the bc plane, with a harmonic mean of 540. Their band comes within 0.02 eV of that edge at Γ, where the gap counts as direct. Their density-of-states mass, that of one band with both spins which would hold as many carriers as all their valleys do, is 16.4 mₑ. At the edge's own wavevector, the next band of its spin lies 0.60 eV lower. Among the states within 0.1 eV of the edge, that vertical distance falls to about 0.55 eV. The other spin's edge lies about 2.38 eV lower.", "The gap of these bands, 0.79 eV, is well under HSE06's, 1.48, but HSE06 can overstate the gaps of such compounds, so either may be the nearer.", "The remaining notes are on the crystal's structure and ground state.", "The crystal's structure is within 0.1 Å of space group R3.", "The crystal's relaxation began in space group R3 with 36 atoms in the primitive cell, and didn't keep that symmetry.", "The lowest calculated mixture of competing phases rests on the fitted energy of Co, with which that metal's compounds are usually off by 0.1 eV for each of its atoms, and seldom by over 0.3. Alloys and other metal-rich compounds of Co are left out in r²SCAN+U, and one of them might lower the mixture.", "The magnetic order is undecided, since the lowest states are too close to rank with confidence."], "on_the_method": {"known_error": "We have no test on magnets or on bands as narrow as its electrons' and holes', whose masses depend strongly on the functional and the U, and whose real carriers often hop as small polarons."}}, "run_times": {"this_property": ["r²SCAN+U single point with band energies, 5 runs (36 atoms, 108 k-points, spin-polarised): from 96 s (bands at 1 k-point) to 7.2 min (bands at 320 k-points) on 16 vCPUs (AMD EPYC), summing to 22 min.", "BoltzTraP2, band interpolation and Boltzmann transport (36 atoms, 14 bands, 250 irreducible k-points): 6 s on 4 vCPUs (AMD EPYC).", "Together these used 5.8 vCPU-hours."]}}